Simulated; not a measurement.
{"step": "SiH2Cl* → SiHCl* + H*", "face": "ScSi(010)", "about": "Part of a network of reactions for the thermal atomic layer deposition of ScSi on itself. The slab was cut from the crystal at rev-vdW-DF2's lattice (a = 3.975, b = 9.870, c = 3.658 Å), and is 7.6 Å thick, with its lowest 50% of atoms held and Sc and Si outermost. In rev-vdW-DF2 it had the lowest surface energy of 26 endings of 9 low-index faces that aren't polar, each in its smallest cell, at chemical potentials midway between those of the film's equilibria with its two neighbouring solids. In rev-vdW-DF2's tests of this slab with Cl, CO and an adatom, a finer k-mesh than the energies' moved an energy of adsorption by up to 0.01 eV (0.6%), a wider cell (where the site was the same) by 0.007 eV (0.3%), and more held layers by 0.02 eV (1.1%), where the percentages are of those energies' mean size. Its low work function can bring the program's warning of density in the vacuum, but 7.5 Å more vacuum moved the energies of HN(CH₃)₂, CH₃ and Br by at most 0.001 eV (0.1% of their binding).", "method": "Plane-wave PAW DFT in our DFT code. rev-vdW-DF2 made the structures and vibrations, from starts that learned potentials proposed, and r²SCAN+rVV10, optB88-vdW and RPBE are single points on those structures. optB88-vdW is close kin to rev-vdW-DF2, so their agreement shows little, and RPBE has no dispersion, so it binds large fragments too weakly. A star marks what is adsorbed. Each fragment is alone in its cell on a clean face, where a film that grows is crowded and rough. Energies are electronic, with no zero-point energy unless they say so. The slab is Sc32Si32, with its lowest 32 atoms held, in a cell of 1.16 nm² by 25 Å, with a dipole correction. Its k-mesh is 2×2 shifted for structures and 3×3 for energies, which are extrapolated from a Gaussian smearing of 0.2 eV. Each energy had a search for lower electronic states. rev-vdW-DF2's also tested for a magnet, and the other methods have spin only where it found one. Wavenumbers are with the slab held still, so by the reduced mass the stretch of a bond to one of its atoms is too low, by up to about half where that atom is much the lighter. Reactants and products are each at their lowest found, and apart, from runs that aren't among those timed here. Atoms count as bonded within 1.22 times the sum of their covalent radii plus 0.1 Å, and hollows of different stacking aren't told apart.", "search": "The learned potential PET-MAD began 18 scans and 40 guesses with the bonds half made, and refined the lowest, which it also tried at 24 other places. Another learned potential climbed from 32 copies of the lowest tops. A second search began from a low pose of SiH2Cl* that DFT had relaxed, and DFT also tried pulling that apart. DFT tried 2 of the lowest paths, and a lower one may exist. Moves between sites and conformers are taken to be faster than the step. One calculator jumped between all these structures, which is the likely cause of any warning on its trajectory's energy.", "known_errors": ["Against 15 barriers of small molecules on Ru, Rh, Ir and NiAl, derived from measurements (three are those of functionals that match molecular beams, one of them RPBE), the mean absolute error was 0.41 eV (46% of the mean size) in rev-vdW-DF2, 0.50 (55%) in r²SCAN+rVV10, 0.35 (39%) in optB88-vdW and 0.16 (18%) in RPBE. On average rev-vdW-DF2 put the 7 from the gas 0.56 eV (77%) too low, the 5 splittings on the surface 0.29 eV (31%) too low and the 3 recombinations 0.28 eV (22%) too high. In rev-vdW-DF2, 29 differences between them of over 0.2 eV (0.87 on average) were 58% off, and 86% had the right sign. So rev-vdW-DF2 missed our pass mark (0.2 eV and 25%, with differences under 50% off and 85% right in sign). RPBE met it. Trends between faces are barely tested. No measured case had a halogen, a precursor or a large ligand, or was on Mo or a silicide.", "A random 162 steps were searched again on PET-MAD alone, about three times as hard and from another seed. In rev-vdW-DF2 its top was over 0.1 eV lower (about 14% of a typical barrier) in 24, and that much higher in 11. Only 10 of the lower ones were converged saddles that lead to the products, and those were at most 0.5 eV lower.", "As a test of the program alone, VASP made r²SCAN+rVV10 single points on the same structures for 1099 steps of smaller fragments without spin. Its barriers differed from our DFT code's by a mean 0.004 eV (0.6% of their mean size), and by at most 0.03."], "outcome": "On the lowest proposed path DFT found no saddle, and its start relaxed straight to the products. The top is no stationary point: DFT relaxed it with its reacting coordinates held where PET-MAD's path was highest, and with springs on any other bond within the adsorbate that was about to part. Its distances from the slab were held too, as a first relaxation slid away from that point or was otherwise unsound.", "top_above_the_reactants_eV": {"rev-vdW-DF2": 0.47, "r²SCAN+rVV10": 0.48, "optB88-vdW": 0.56, "RPBE": 0.64, "range": "0.17 eV, 32% of their mean size (0.09 eV without RPBE)"}, "reaction_energy_eV": {"rev-vdW-DF2": 0.17, "r²SCAN+rVV10": 0.07, "optB88-vdW": 0.21, "RPBE": -0.1, "range": "0.31 eV, 225% of their mean size (0.14 eV without RPBE)", "signs": "differ, but only by RPBE's"}, "rates": {"about": "By transition-state theory, at kT/h over the highest in free energy of the top and the two sides, with no tunnelling, diffusion or count of equivalent paths. Where two fragments meet, a constant is per site, and is to be multiplied by both coverages. The adsorbate's atoms vibrate harmonically on a rigid slab, with imaginary modes and those under 50 cm⁻¹ raised to that, which understates the entropy of what is loosely bound.", "°C": [200, 300, 400], "forward": {"rev-vdW-DF2_zero_point_change_to_the_top_eV": -0.1, "rev-vdW-DF2_prefactor_over_the_top_at_300_°C_per_s": "1.4e+12", "log10_rate_constant_per_s": {"rev-vdW-DF2": [8.2, 8.9, 9.4], "r²SCAN+rVV10": [8.0, 8.8, 9.3], "optB88-vdW": [7.2, 8.1, 8.7], "RPBE": [6.3, 7.4, 8.1], "range": [1.9, 1.5, 1.3], "range_without_RPBE": [1.0, 0.8, 0.7]}}, "backward": {"rev-vdW-DF2_zero_point_change_to_the_top_eV": -0.03, "rev-vdW-DF2_prefactor_over_the_top_at_300_°C_per_s": "1.5e+12", "log10_rate_constant_per_s": {"rev-vdW-DF2": [9.3, 9.9, 10.2], "r²SCAN+rVV10": [8.1, 8.9, 9.4], "optB88-vdW": [8.8, 9.4, 9.8], "RPBE": [4.6, 5.9, 6.9], "range": [4.7, 4.0, 3.3], "range_without_RPBE": [1.2, 1.0, 0.8]}}}, "in_rev-vdW-DF2": {"apart": {"SiH2Cl*": "Si to 2 Sc and 1 Si; H to 1 Sc; Cl to 2 Sc", "H*": "H to 2 Sc", "SiHCl*": "Si to 4 Sc and 1 Si; H to 2 Sc"}, "along_the_path": {"top": {"eV_against_the_top_on_the_structures_mesh": 0.0, "parting_Si1–H3_Å": 1.73, "bonded": "Si to 4 Sc and 1 Si; H to 1 Sc (×2); Cl to 2 Sc"}, "after": {"eV_against_the_top_on_the_structures_mesh": -0.11, "parting_Si1–H3_Å": 2.19, "bonded": "Si to 2 Sc and 1 Si; H to 1 Sc; H to 2 Sc; Cl to 1 Sc"}}, "at_the_top": {"bonds_to_the_slab_Å": {"Si1–Si(s)": [2.35], "Si1–Sc(s)": [2.7, 2.71, 3.28, 3.28], "H2–Sc(s)": [2.14], "H3–Sc(s)": [2.16], "Cl4–Sc(s)": [2.71, 2.74]}, "own_bonds_Å": {"Si1–H2": 1.73, "Si1–H3": 1.73, "Si1–Cl4": 2.33}, "bader_charge_e": -1.29, "bader_charges_e": {"Si1": 0.7, "H2": -0.62, "H3": -0.61, "Cl4": -0.76}, "work_function_eV": {"clean": 2.93, "with_it": 3.3}, "d_band_centre_of_the_bonded_atoms_when_clean_eV": 1.38, "largest_move_of_a_slab_atom_Å": 0.34, "wavenumbers_cm-1": "142i 97 114 154 243 258 294 540 881 903 1001 1166", "structure_Å": "Si1 0.00 0.00 1.55; H2 1.34 1.10 1.47; H3 -0.95 -1.44 1.45; Cl4 1.66 -1.50 2.22; Si(s) 0.33 -0.31 -0.75; Sc(s) 0.17 2.28 0.11; Sc(s) 2.94 -0.33 0.14; Sc(s) -2.26 -0.37 0.11; Sc(s) 0.56 -2.91 0.14"}}, "notes": ["Another path has a saddle in rev-vdW-DF2, at +0.29 eV from this top."], "doubts": ["Some of these results are doubtful; see the notes after them."], "notes_on_the_results": {"doubts": ["SiHCl* has a pose 0.74 eV lower in rev-vdW-DF2 that counts as broken, though its Si–Cl distance is only 2.94 Å, so its energy depends on where a bond is taken to end."]}, "run_times": ["a search for a fragment's poses with the learned potential PET-MAD (68 atoms): 193 s on 16 vCPUs (AMD EPYC).", "a search for a step's saddles with the learned potential PET-MAD, 2 runs (68 atoms): 923 to 1,354 s each on 16 vCPUs (AMD EPYC, Intel Xeon).", "rev-vdW-DF2 search for a saddle and its ends in our DFT code, with the learned potential PET-MAD choosing the steps, 5 runs (68 atoms): 158 to 2,264 s each on 16 vCPUs (Intel Xeon).", "rev-vdW-DF2 relaxation of a slab in our DFT code (64 atoms): 66 s on 16 vCPUs (Intel Xeon).", "rev-vdW-DF2 single point on a slab in our DFT code, with a search for lower electronic states, 3 runs (64 to 68 atoms): 26 to 637 s each on 16 vCPUs (AMD EPYC, Intel Xeon).", "r²SCAN+rVV10 single point on a slab in our DFT code, with a search for lower electronic states, 2 runs (64 to 68 atoms): 99 to 302 s each on 16 vCPUs (AMD EPYC, Intel Xeon).", "optB88-vdW single point on a slab in our DFT code, with a search for lower electronic states, 2 runs (64 to 68 atoms): 34 to 98 s each on 16 vCPUs (AMD EPYC, Intel Xeon).", "RPBE single point on a slab in our DFT code, with a search for lower electronic states, 2 runs (64 to 68 atoms): 40 to 48 s each on 16 vCPUs (Intel Xeon).", "searches for saddles and their ends with a learned potential, and not DFT (68 atoms): 21 s on one shared H100.", "rev-vdW-DF2 relaxation of a held top in our DFT code, with the learned potential PET-MAD choosing the steps, 2 runs (68 atoms): 121 to 186 s each on 16 vCPUs (Intel Xeon).", "rev-vdW-DF2 force constants of an adsorbate by finite differences in our DFT code (68 atoms): 711 s on 16 vCPUs (Intel Xeon)."]}